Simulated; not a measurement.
{"formula": "Ca3Y3ScS8", "space_group": "R-3m", "property": "surface energy and work function", "of": {"face": "(1 0 -1 1)", "terminations": ["half a plane of CaY2, with 4 S at 1.65 Å beneath it as cut", "half a plane of CaY2, with 4 S at 1.65 Å beneath it as cut"]}, "method": {"name": "r²SCAN on a slab", "program": "dft", "known_error": "In our r²SCAN tests, work functions were 0.2 eV too low on average and up to 0.7 (37 faces of 16 crystals), and five elements' mean surface energies within 21% of measurement; compounds' are untested."}, "notes": ["The surface stress is rough: in our test on one face of a metal, it went from 0.8 to 1.9 N/m with the mesh and the thickness.", "The cut leaves half of one plane on each side, and a face that ends in a whole plane can have very different values.", "The cut breaks 11.1 Y–S (2.75 to 2.76 Å) and 5.6 Ca–S (2.80 to 2.82 Å) bonds per nm², for the two new faces together.", "The slab's two sides end in the same planes, but their atoms may lie differently, so its energy and stress are their means, and any pair of numbers has one for each.", "The slab is bare and stoichiometric. A learned potential (PET-OMat) chose its cut and starting positions, from which r²SCAN relaxed it, with its middle held. A reconstruction may have been missed, and no other thickness was tried."], "structure": {"cell": {"a": 7.805, "c": 19.551}, "sites": [["Ca", "9d", 0.5, 0, 0.5], ["Y", "9e", 0.5, 0, 0], ["Sc", "3a", 0, 0, 0], ["S", "6c", 0, 0, 0.2516], ["S", "18h", 0.1601, 0.8399, 0.0774]], "relaxed_in": "r²SCAN", "starting_structure": "a calculated one from the Alexandria database", "slab": {"atoms": 60, "thickness_A": 12.8, "surface_cell": {"a": 7.92, "b": 13.59, "gamma": 91.0}}}, "values": {"mean_surface_energy_J_per_m2": 1.21, "work_function_eV": [2.67, 2.86], "mean_tensile_surface_stress_averaged_over_directions_N_per_m": -0.1, "outer_atoms_move_out_from_slab_middle_A": [{"Ca": -0.04, "Y": {"least": -0.39, "greatest": -0.2}}, {"Ca": 0.02, "Y": -0.3}]}, "ground_state": {"method": "r²SCAN", "program": "dft", "energy_above_hull_meV_per_atom": 16, "magnetic_order": "none"}, "notes_on_the_results": {"notes": ["Another cut of this face gives 1.06 J/m², as the mean of its two sides.", "The remaining notes are on the crystal's structure and ground state.", "The ground state's Fermi level lies about 0.9 eV above a gap of about 2.0 eV, with 2 electrons between them for every 15 atoms."]}, "run_times": {"this_property": ["The learned potential PET-OMat, first guess at the structure, which DFT may not use (15 atoms): 8 s on 4 vCPUs (AMD EPYC).", "The learned potential PET-OMat, screening and relaxations of candidate slabs, 3 runs (at most 112 atoms): from 53 s (1 face) to 3.4 min (13 faces) on 16 vCPUs (AMD EPYC), summing to 5.2 min.", "r²SCAN relaxation in a fixed cell, 4 runs (cell with vacuum): from 22 s (30 atoms, 25 k-points, 4 steps) to 3.8 min (60 atoms, 15 k-points, 6 steps) on 16 vCPUs, summing to 6.1 min.", "r²SCAN single point, 8 runs: from 21 s (15 atoms, 539 k-points) to 5.4 min (60 atoms, 28 k-points, cell with vacuum) on 16 vCPUs, summing to 13 min.", "Together these used 6.6 vCPU-hours.", "These runs were for 4 cuts of its faces together."]}}